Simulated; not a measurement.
{"formula": "NaLi3(NO3)4", "space_group": "R32", "property": "spin–orbit splittings at the band edges", "method": {"name": "r²SCAN with spin–orbit coupling", "program": "dft", "known_error": "In our tests on 11 semiconductors with no atom heavier than tellurium, r²SCAN's split-off energies were typically 5% under the measured ones (in Carrier and Wei, arXiv:cond-mat/0403409), while its gaps are usually too narrow, and its spin splittings have had only one test against measurement (Sakano et al., arXiv:1205.3005)."}, "notes": ["The bands, and so the gap, were made self-consistent with spin–orbit coupling, with no atom moved.", "Coordinates of k are in the reciprocal axes of the conventional cell.", "The remaining notes are on the crystal's structure and ground state.", "The gap in r²SCAN is typically 20 to 30% too narrow, by our tests."], "values": {"r²SCAN_gap_without_the_coupling_eV": 3.42, "r²SCAN_gap_with_the_coupling_eV": 3.42, "valence_top_at": "zone-boundary point k = (0, 1, 0.5)", "conduction_bottom_at": "zone-boundary point k = (0, 1, 0.5)", "valence_spin_splitting_meV": 0, "valence_spin_splitting_coefficient_α_eV_Å": "under 0.05", "conduction_spin_splitting_meV": 0, "conduction_spin_splitting_coefficient_α_eV_Å": "under 0.05"}, "structure": {"cell": {"a": 9.586, "c": 7.762}, "sites": [["Na", "3a", 0, 0, 0], ["Li", "9d", 0.5341, 0, 0], ["N", "3b", 0, 0, 0.5], ["N", "9e", 0.4621, 0, 0.5], ["O", "9e", 0.5925, 0, 0.5], ["O", "9e", 0.8696, 0, 0.5], ["O", "18f", -0.0007, 0.2034, 0.8175]], "relaxed_in": "r²SCAN", "starting_structure": "a calculated one from the Alexandria database"}, "ground_state": {"method": "r²SCAN", "program": "dft", "energy_above_hull_meV_per_atom": 12, "magnetic_order": "none"}, "notes_on_the_results": {"notes": ["Without the coupling, the valence edge at the zone-boundary point k = (0, 1, 0.5) has three levels within 233 meV. With it, the second pair of levels there lies 233 meV lower than the first, and the third 233 meV lower. The closest fit to one threefold level has a split-off energy of under 1 meV. That doesn't count as a value, since unrelated levels can fit so small an energy by chance.", "Without the coupling, the conduction edge isn't a threefold level that lies clear of the other bands, so it gets no split-off energy.", "Spins at the valence edge: the band's two branches lie within 1 meV of each other. Near the zone-boundary point k = (0, 1, 0.5) they have no splitting that is linear in k, or one with a coefficient under 0.05 eV Å.", "Spins at the conduction edge: the band's two branches lie within 1 meV of each other. Near the zone-boundary point k = (0, 1, 0.5) they have no splitting that is linear in k, or one with a coefficient under 0.05 eV Å."]}, "run_times": {"this_property": ["r²SCAN+SOC single point with band energies (20 atoms, 54 k-points, with a search for the band edges over many further k-points): 39 s on 16 vCPUs (Intel Xeon)."]}}